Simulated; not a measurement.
{"formula": "HfSe2", "space_group": "P-3m1", "property": "point defect", "of": {"defect": "interstitial Se"}, "method": {"name": "r²SCAN+rVV10 supercell at one k-point, searched from several starting structures in PBEsol, corrected for its size, and set against HSE06's band edges, with the energies of the states that are stable or nearly so from a larger supercell of 108 atoms", "program": "VASP 6.6.1, with our DFT code for the band edges and the permittivity, and pydefect 0.10.1 for the correction", "known_error": "This sort of defect wasn't checked systematically, but donors' levels deeper than 0.1 eV were 0.4 eV from measured ones on average, and anion vacancies' 0.6 eV; formation energies were 0.5 eV off for Schottky and Frenkel pairs, nearly all in halides, and a like calculation of neutral oxygen vacancies was 0.8 eV off; those tests had no larger supercell."}, "notes": ["Charges from +2 to −2 were calculated, in a supercell of 54 atoms whose images lie 11.3 Å apart. There, at one mean-value k-point, away from Γ, VASP relaxed 19 defect structures with PBEsol, and then, with r²SCAN+rVV10, the best at each charge that the defect held. A relaxation stops, often at its first step in the second functional, once it is predicted to gain under 4 meV more in the first or 8 meV in the second, and that gain is counted. One that runs out of steps may have up to 50 meV left. The size correction (after Kumagai and Oba) uses a static permittivity of 6 to 44 by axis.", "Only the nearest neighbours are listed, so longer bonds may be left out.", "The remaining notes are on the crystal's structure and ground state.", "With spin–orbit coupling a gap in r²SCAN+rVV10 is usually too narrow, so it needn't be nearer the real one than the gap without."], "caution": "Some of these results are doubtful; see the notes after them.", "structure": {"cell": {"a": 3.752, "c": 6.207}, "sites": [["Hf", "1a", 0, 0, 0], ["Se", "2d", "1/3", "2/3", 0.2511]], "relaxed_in": "r²SCAN+rVV10", "starting_structure": "a calculated one from the Materials Project"}, "values": {"host_band_gap_eV": 1.16, "stable_charges": [0], "transition_levels": [], "formation_energy_with_fermi_level_at_valence_band_top_eV": {"+2": 1.87, "+1": 1.97, "0": 1.84}, "formation_energy_with_fermi_level_in_mid_gap_eV": 1.84, "growth_for_these_energies": {"favours_the_defect": "most", "chemical_potentials_from_elements_at_0_K_eV": {"Se": -0.06}, "in_equilibrium_with": ["solid HfSe₃ from the Materials Project"]}, "opposite_growth": {"chemical_potentials_from_elements_at_0_K_eV": {"Se": -1.89}, "in_equilibrium_with": ["solid HfSe (structure by analogy)"], "adds_to_formation_energy_eV": 1.83}}, "ground_state": {"method": "r²SCAN+rVV10", "program": "our DFT code", "energy_above_hull_meV_per_atom": 0, "magnetic_order": "none"}, "notes_on_the_results": {"notes": ["Aligned by the mean electrostatic potential, HSE06's valence-band top lies 0.17 eV below r²SCAN+rVV10's, and its conduction-band bottom 0.18 eV above r²SCAN+rVV10's, whose gap is 0.81 eV with the supercell's settings. These values leave out spin–orbit coupling, which narrows the ground state's gap by 0.18 eV. Unless it is said below, a deep level stays put while those edges move, so its depth changes by that edge's shift.", "With r²SCAN+rVV10, VASP also relaxed the states that are stable or nearly so in a larger supercell, of 108 atoms whose images lie 14.4 Å apart, and corrected them likewise. That changed their energies by +0.29 eV at +2, +0.12 eV at +1 and +0.23 eV at 0. The results include those changes, while the structures and any other state's energy are the first cell's. Counting from the valence-band top, the first cell alone gave (+2/0) at 0.02 eV. A still larger cell might move the formation energy by up to as much again, either way.", "The defect is neutral at every Fermi level, with no level in the gap. No positive state was found to be stable in the gap (though the crossing (+2/0) lies only 0.01 eV inside the valence band). No negative state was found to be stable in the gap (though the crossing (0/−2) lies only 0.41 eV inside the conduction band).", "At a charge of 0, it has 2 Se at 2.39 to 2.81 Å and 2 Hf at 2.58 to 2.72 Å, and one Se atom has moved 1.3 Å away from it.", "At a charge of +2 it or the atoms near it can rearrange, but the best such structure that was found misses being stable by 0.02 eV where it comes nearest: it has 3 Se at 2.44 to 2.91 Å and 1 Hf at 2.65 Å.", "From its element at 0 K, whatever else that would form, it costs 0.06 eV less.", "These numbers aren't settled, and are only for information. With the Fermi level at the valence-band top, the formation energy came out at 4.97 eV at a charge of −2.", "The remaining notes are on the crystal's structure and ground state.", "At its size, the gap in r²SCAN+rVV10 is typically 20 to 40% too narrow, by our tests, and can be under half the real one."]}, "run_times": {"this_property": ["Our DFT code, r²SCAN single point, 2 runs (3 atoms): 5 s (144 k-points) and 8 s (600 k-points) on 4 vCPUs (AMD EPYC).", "Our DFT code, r²SCAN single point with band energies, 4 runs (3 atoms): from 5 s (320 k-points, bands at 15 k-points) to 7 s (320 k-points, bands at 207 k-points) on 4 vCPUs (AMD EPYC), summing to 23 s.", "Our DFT code, HSE06 single point with band energies (3 atoms, 243 k-points, bands at 4 k-points): 40 s on 16 vCPUs (AMD EPYC).", "Our DFT code, r²SCAN DFPT Γ-point phonons, permittivity and Born charges with their ground state (3 atoms, 243 k-points, 1,125-point k-mesh for the density and further k-points of its own for the field's response): 58 s on 4 vCPUs (AMD EPYC).", "pydefect, finite-size charge corrections, 18 runs: 2 to 3 s each on 4 vCPUs, summing to 38 s.", "Its runs, timed or not, include those on the perfect crystal, and any on an element, but not those behind its hull of competing phases."]}}